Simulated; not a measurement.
{"property": "formation energy and charge levels of a defect in a 2D semiconductor or insulator", "host": "monolayer GeSe (puckered)", "formula": "GeSe", "defect": "an adatom of Bi", "symbol": "Bi_ad", "series": ["Adatoms on monolayer GeSe, with what is put in changing", "Monolayers with Bi as an adatom, with the host changing"], "method": "Plane-wave PAW DFT in our DFT code, on a free-standing monolayer that repeats only in its plane, with no symmetry and no vibrations. r²SCAN+rVV10 made 121 rough relaxations in a cell of 48 sites at one k-point, from different sites, remade bonds, random moves and net spins, and from the lowest neutral shapes among 120 relaxations in a learned potential. The search had no starts from the learned potential PET-MAD. In 3,051 other cases its starts gave a neutral form over 0.1 eV (4% of a typical gap) below the other first starts' in 1.0%, and such a form of another defect in 2.4%. That test covered only neutral states. r²SCAN+rVV10 relaxed the lowest few at each charge in the main cell of 100 sites at Γ, and HSE06, which has no dispersion here, relaxed the lowest few of those, and each charge's shape at the next. r²SCAN+rVV10 also tried HSE06's lowest. rev-vdW-DF2 relaxed only r²SCAN+rVV10's lowest, or failing that HSE06's. Each of these three functionals has its own lattice, which is held. Forces were brought under 0.025 eV/Å. The charges from −2 to +2 were tried. The screened hybrid is a single point on HSE06's structure. It is r²SCAN with a share of exact exchange that follows the sheet's calculated screening, from 8% at short range to 100% at long range. Spin–orbit coupling is only in the values that name it, which are single points with any moment along the normal. Each listed charge's lowest state in the main cell was tested by our DFT code's search for lower electronic states. A charged cell is corrected to a lone defect by our own form of the dielectric-slab correction (after Komsa and others, Phys. Rev. X 4, 031044), with r²SCAN+rVV10's static polarisabilities and the far atoms' potentials.", "lab_check_and_known_error": "This kind missed its lab check for levels, sites and ionisation energies, and passed it for the type of doping. The levels were measured by tunnelling in Mo and W dichalcogenides on substrates, while these sheets are free, and are themselves uncertain by 0.1 to 0.35 eV. With spin–orbit shifts added, HSE06's one-electron levels missed 21 measured depths by 0.30 eV on average (14% of the gap, against a mark of 10%), mostly by being shallower, and ordered 87% of clearly different pairs rightly. Its charge transition levels missed 12 by 0.29 eV (15%), the screened hybrid's by 0.27 (14%), and both ordered only 55% rightly. HSE06 had the measured type of doping in 24 of 26 cases, and the site, shape or spin in 10 of 14, some of them measured on thicker crystals, and two hosts' ionisation energies missed by 3% on average. Before doubtful measurements were set aside those were 25 of 29, 10 of 15 and, for three hosts, 6%. No formation energy was checked against a measurement. In r²SCAN+rVV10, and mostly in Mo and W dichalcogenides, a cell about twice as large moved formation energies and levels by 0.02 eV on average (under 1% of the mean energy or gap), though a shallow carrier's can move by 0.2. In that functional VASP repeated 49 formation energies to 0.02 eV on average (0.7% of their mean size), and 99 levels to under 0.01 eV (0.3% of the gap). In 59 cases from across this kind, a search with three times the starts found an HSE06 state that was over 0.1 eV lower (4% of a typical gap) at 10 of 195 charges, by up to 0.85 eV, though at none in a Mo or W dichalcogenide.", "definitions": "A defect counts as named while its guests stay near their sites and no other atom leaves its own by most of a bond. Other defects of the same atoms, such as swaps, weren't searched in full. Charge transition levels are thermodynamic, between the lowest shapes and spins found at each charge, and include the weakly screened energy of charging a sheet in vacuum. Of the band gaps, only the screened hybrid's and G₀W₀'s have that energy too, so a level just beyond another method's edge (a negative depth) can be inside a free sheet's gap. The screened hybrid's depths can be a few tenths of an eV too large, as its gap is mostly wider than G₀W₀'s and lacks spin–orbit coupling. A substrate or a dielectric would narrow the gap, and make donors and acceptors shallower. A carrier spreads over the cell if its mean weight on the outer half of the atoms is over 60% of that on all. A charge that is only such a carrier isn't counted, and a method that doesn't hold a charge has no value for its levels. A defect that is positive at mid-gap acts as a donor, and one that is negative as an acceptor, while a neutral one may still be a deep trap. There two charges are given where a level lies within 0.1 eV, and a neutral defect's spread carrier counts as given up. The screening length is 2π times the in-plane polarisability. One-electron levels are Kohn–Sham eigenvalues above that method's valence band, aligned by the far atoms with no charge correction. They're among the ten bands on either side of the last filled one, less those that spread over the cell. Without spin or spin–orbit coupling each holds two electrons. HSE06's solid reservoirs have r²SCAN+rVV10's cells, which are scaled to its own minimum unless they hold layers, chains or molecules. In a limit that is rich in one of the host's elements, the monolayer sets the other's, and no further compound is considered. A method in which the monolayer is unstable against its elements has no such limits. Heights count from the bent sheet, and nearest atoms are in Å from the defect's middle, with z along the normal. Moments are Hirshfeld's. A small v is a vacancy.", "notes": ["Bi_ad(-1) bends or strains the whole cell, so its energy depends on the cell's size.", "In HSE06 the level to the charge -2 lies well inside the conduction band, and isn't listed."], "host_values": {"lattice_constants_Å": {"HSE06": [3.798, 4.605], "r²SCAN+rVV10": [3.765, 4.633], "rev-vdW-DF2": [3.96, 4.285]}, "bonds_in_HSE06_Å": {"Ge–Se": [2.52, 2.57]}, "band_gap_eV": {"HSE06": 1.91, "screened hybrid": 2.65, "r²SCAN+rVV10": 1.61, "rev-vdW-DF2": 1.19, "r²SCAN+rVV10 with spin–orbit coupling": 1.57, "G₀W₀ from r²SCAN, on HSE06's structure": 2.65}, "valence_band_from_the_vacuum_eV": {"HSE06": -5.12, "screened hybrid": -5.51, "r²SCAN+rVV10": -4.99, "rev-vdW-DF2": -4.71, "r²SCAN+rVV10 with spin–orbit coupling": -4.97}, "static_screening_length_in_r²SCAN+rVV10_Å": 46.0, "carriers_trapped_by_the_perfect_sheet": {"about": "In the same cells and methods, the sheet with no defect was searched for a pair of holes or of electrons that traps itself, from joined atoms and broken bonds, and in HSE06 for a single carrier, from a few distortions. A positive depth means that they are lower trapped than in the band, and a negative one that the state is metastable. No barrier to trapping was calculated, and none of this was checked against a measurement.", "states": [{"carriers": "an electron", "structure_in_HSE06": "No bond is made or broken. The largest moment is 0.23 μB, on Ge.", "transition": "(0/-1)", "below_the_conduction_band_eV": {"HSE06": -0.34, "screened hybrid": 0.04}}, {"carriers": "two electrons", "structure_in_HSE06": "Of the host's atoms, these have drawn together: Ge–Ge from 3.94 to 2.61 Å, Ge–Se from 3.45 to 2.61 Å and Ge–Se from 3.45 to 2.74 Å. Of the host's atoms, these have drawn apart: Ge–Se from 2.57 to 3.12 Å, Ge–Se from 2.57 to 3.16 Å and Ge–Se from 2.57 to 3.47 Å. The sheet bends by 0.3 Å across the cell.", "transition": "(0/-2)", "below_the_conduction_band_eV": {"HSE06": -0.17, "screened hybrid": 0.22, "r²SCAN+rVV10": -0.33}}]}, "formation_energy_eV_per_formula_unit": {"HSE06": -0.36, "r²SCAN+rVV10": -0.17, "rev-vdW-DF2": -0.29}}, "formation_energy_when_neutral_eV": {"from solid Bi (R-3m)": {"HSE06": 1.76, "r²SCAN+rVV10": 1.84, "rev-vdW-DF2": 1.89}}, "energy_released_as_the_free_neutral_atom_joins_the_sheet_eV": {"HSE06": 0.53, "r²SCAN+rVV10": 0.7, "rev-vdW-DF2": 0.89}, "charge_with_the_Fermi_level_at_mid_gap": {"HSE06": "0", "screened hybrid": "0", "r²SCAN+rVV10": "0", "rev-vdW-DF2": "0"}, "charges_stable_within_the_gap": {"HSE06": [1, 0, -1], "screened hybrid": [1, 0, -1]}, "charge_transition_levels": [{"transition": "(+2/+1)", "from_the_vacuum_eV": {"HSE06": -5.54, "screened hybrid": -5.55, "r²SCAN+rVV10": -5.56, "rev-vdW-DF2": -5.39, "r²SCAN+rVV10 with spin–orbit coupling": -5.66}, "above_the_valence_band_eV": {"HSE06": -0.43, "screened hybrid": -0.04, "r²SCAN+rVV10": -0.58, "rev-vdW-DF2": -0.68, "r²SCAN+rVV10 with spin–orbit coupling": -0.69}, "below_the_conduction_band_eV": {"HSE06": 2.33, "screened hybrid": 2.69, "r²SCAN+rVV10": 2.18, "rev-vdW-DF2": 1.87, "r²SCAN+rVV10 with spin–orbit coupling": 2.26}}, {"transition": "(+1/0)", "from_the_vacuum_eV": {"HSE06": -4.36, "screened hybrid": -4.47, "r²SCAN+rVV10": -4.45, "rev-vdW-DF2": -4.45, "r²SCAN+rVV10 with spin–orbit coupling": -4.41}, "above_the_valence_band_eV": {"HSE06": 0.76, "screened hybrid": 1.04, "r²SCAN+rVV10": 0.53, "rev-vdW-DF2": 0.26, "r²SCAN+rVV10 with spin–orbit coupling": 0.56}, "below_the_conduction_band_eV": {"HSE06": 1.15, "screened hybrid": 1.61, "r²SCAN+rVV10": 1.07, "rev-vdW-DF2": 0.93, "r²SCAN+rVV10 with spin–orbit coupling": 1.0}}, {"transition": "(0/-1)", "from_the_vacuum_eV": {"HSE06": -3.98, "screened hybrid": -3.97, "r²SCAN+rVV10": -3.96, "rev-vdW-DF2": -3.96, "r²SCAN+rVV10 with spin–orbit coupling": -3.9}, "above_the_valence_band_eV": {"HSE06": 1.14, "screened hybrid": 1.55, "r²SCAN+rVV10": 1.03, "rev-vdW-DF2": 0.75, "r²SCAN+rVV10 with spin–orbit coupling": 1.07}, "below_the_conduction_band_eV": {"HSE06": 0.77, "screened hybrid": 1.11, "r²SCAN+rVV10": 0.58, "rev-vdW-DF2": 0.44, "r²SCAN+rVV10 with spin–orbit coupling": 0.5}}], "agreement_of_the_methods": "HSE06, r²SCAN+rVV10 and rev-vdW-DF2 agree on the sign of the formation energy from the elements, and span 0.13 eV, or 7% of the largest. HSE06, screened hybrid, r²SCAN+rVV10 and rev-vdW-DF2 agree on its charge at mid-gap. From the vacuum, the 4 functionals' (+2/+1) levels span 0.17 eV, or 9% of HSE06's gap. From the vacuum, the 4 functionals' (+1/0) levels span 0.11 eV, or 6% of HSE06's gap. From the vacuum, the 4 functionals' (0/-1) levels span 0.02 eV, or 1% of HSE06's gap.", "states": [{"charge": 2, "method": "HSE06", "net_spin_μB": 1, "structure": "One Bi lies 1.68 Å beyond the sheet's outer plane of atoms, bridging two atoms, with 1 Se at 2.67 Å and 1 Ge at 2.74 Å.", "largest_moments_μB": ["Bi 0.68", "Ge 0.06", "Se 0.06"], "Bader_charges_e": ["Bi +0.58"], "one_electron_levels_in_the_gap_eV": {"HSE06": ["1.42: up, empty, 44% on Ge, 32% on Se, 24% on Bi", "1.66: up, empty, 39% on Se, 35% on Ge, 27% on Bi", "0.75: down, empty, 52% on Bi, 24% on Ge, 24% on Se", "1.53: down, empty, 46% on Ge, 32% on Se, 22% on Bi", "1.76: down, empty, 40% on Ge, 39% on Se, 21% on Bi"], "r²SCAN+rVV10 with spin–orbit coupling": ["0.19: empty", "1.09 (×2): empty", "1.37: empty", "1.42: empty"]}, "charge_correction_eV": 2.48, "nearest_atoms": ["Bi 0.00 0.00 2.90", "Se 0.79 1.70 1.00", "Ge -0.91 -1.74 0.98", "Ge 2.72 -1.51 1.29", "Se -2.94 1.56 1.18"]}, {"charge": 1, "method": "HSE06", "net_spin_μB": 0, "structure": "One Bi lies 1.57 Å beyond the sheet's outer plane of atoms, bridging two atoms, with 1 Se at 2.68 Å and 2 Ge at 2.70 and 3.11 Å. The sheet bends by 0.2 Å across the cell.", "Bader_charges_e": ["Bi +0.33"], "one_electron_levels_in_the_gap_eV": {"HSE06": ["0.04: filled, 38% on Se, 31% on Bi, 31% on Ge", "1.57: empty, 43% on Ge, 35% on Se, 22% on Bi", "1.79: empty, 51% on Ge, 38% on Se, 11% on Bi"], "r²SCAN+rVV10 with spin–orbit coupling": ["0.04 (×2): filled", "1.20 (×2): empty", "1.48 (×2): empty"]}, "charge_correction_eV": 0.65, "nearest_atoms": ["Bi 0.00 0.00 2.94", "Se 0.51 1.83 1.06", "Ge -1.08 -1.68 1.12", "Ge 2.44 -1.51 1.75", "Se 0.68 -3.36 1.26"], "next_states_found": [{"higher_by_eV": {"HSE06": 0.21}, "net_spin_μB": 2, "structure": "One Bi lies 2.13 Å beyond the sheet's outer plane of atoms, leaning from its nearest atom, with 1 Ge at 2.69 Å."}]}, {"charge": 0, "method": "HSE06", "net_spin_μB": 1, "structure": "One Bi lies 1.60 Å beyond the sheet's outer plane of atoms, with 1 Se at 2.67 Å and 2 Ge at 2.90 and 2.93 Å. Of the host's atoms, these have drawn apart: Ge–Se from 2.57 to 3.10 Å. The sheet bends by 0.4 Å across the cell.", "largest_moments_μB": ["Bi 0.48", "Ge 0.13", "Se 0.13", "Se 0.05"], "Bader_charges_e": ["Bi +0.20"], "one_electron_levels_in_the_gap_eV": {"HSE06": ["0.04: up, filled, 44% on Se, 36% on Ge, 20% on Bi", "0.38: up, filled, 36% on Bi, 34% on Se, 29% on Ge", "0.14: down, filled, 38% on Se, 37% on Ge, 24% on Bi", "1.27: down, empty, 34% on Bi, 34% on Ge, 32% on Se"], "r²SCAN+rVV10 with spin–orbit coupling": ["0.05: filled", "0.53: filled", "0.95: empty"]}, "nearest_atoms": ["Bi 0.00 0.00 3.17", "Se 0.20 1.67 1.10", "Ge 1.97 -1.79 2.00", "Ge -1.62 -1.92 1.68", "Se 0.21 -3.63 1.60"], "next_states_found": [{"higher_by_eV": {"HSE06": 0.03}, "net_spin_μB": 1, "structure": "One Bi lies 1.59 Å beyond the sheet's outer plane of atoms, with 1 Se at 2.66 Å and 2 Ge at 2.92 Å. The sheet bends by 0.3 Å across the cell."}, {"higher_by_eV": {"HSE06": 0.09}, "net_spin_μB": 1, "structure": "One Ge lies 1.13 Å outwards and 0.91 Å sideways from a site of Ge, with 2 Se at 2.55 Å and 1 Bi at 2.84 Å. From it, that site's other neighbours are 1 Se at 3.82 Å. One Bi lies 2.28 Å beyond the sheet's outer plane of atoms, bridging two atoms, with 2 Ge at 2.72 and 2.84 Å. The sheet bends by 0.2 Å across the cell."}]}, {"charge": -1, "method": "HSE06", "net_spin_μB": 0, "structure": "One Bi lies 1.57 Å beyond the sheet's outer plane of atoms, in a hollow, with 1 Se at 2.67 Å and 2 Ge at 2.86 Å. Of the host's atoms, these have drawn apart: Ge–Se from 2.57 to 3.14 Å (×2). The sheet bends by 0.5 Å across the cell.", "Bader_charges_e": ["Bi +0.01"], "one_electron_levels_in_the_gap_eV": {"HSE06": ["0.47: filled, 36% on Ge, 33% on Bi, 31% on Se"], "r²SCAN+rVV10 with spin–orbit coupling": ["0.57 (×2): filled"]}, "charge_correction_eV": 0.53, "nearest_atoms": ["Bi 0.00 0.00 3.25", "Se 0.00 1.59 1.11", "Ge 1.83 -1.86 2.07", "Ge -1.83 -1.86 2.06", "Se 0.00 -3.70 1.80"], "next_states_found": [{"higher_by_eV": {"HSE06": 0.28}, "net_spin_μB": 0, "structure": "One Ge lies 1.45 Å outwards and 1.21 Å sideways from a site of Ge, with 2 Se at 2.58 Å and 1 Bi at 2.77 Å. From it, that site's other neighbours are 1 Se at 4.47 Å. One Bi lies 2.41 Å beyond the sheet's outer plane of atoms, in line with a site of Se on the sheet's far side along the normal, with 2 Ge at 2.63 and 2.77 Å. The sheet bends by 0.3 Å across the cell."}, {"higher_by_eV": {"HSE06": 0.44}, "net_spin_μB": 2, "structure": "One Ge lies 1.14 Å outwards and 0.88 Å sideways from a site of Ge, with 2 Se at 2.56 Å and 1 Bi at 2.82 Å. From it, that site's other neighbours are 1 Se at 3.88 Å. One Bi lies 2.73 Å beyond the sheet's outer plane of atoms, bridging two atoms, with 2 Ge at 2.82 and 3.08 Å."}]}], "lowest_neutral_shapes_of_the_search": [{"method": "r²SCAN+rVV10, roughly, in the small cell", "above_the_lowest_eV": 0.0, "net_spin_μB": 1, "structure": "One Ge lies 1.02 Å outwards and 0.88 Å sideways from a site of Ge, with 2 Se at 2.54 Å and 1 Bi at 2.85 Å. From it, that site's other neighbours are 1 Se at 3.70 Å. One Bi lies 2.25 Å beyond the sheet's outer plane of atoms, bridging two atoms, with 2 Ge at 2.72 and 2.85 Å."}, {"method": "r²SCAN+rVV10, roughly, in the small cell", "above_the_lowest_eV": 0.06, "net_spin_μB": 1, "structure": "One Bi lies 1.58 Å beyond the sheet's outer plane of atoms, with 1 Se at 2.67 Å and 2 Ge at 2.92 Å. The sheet bends by 0.2 Å across the cell."}, {"method": "r²SCAN+rVV10, roughly, in the small cell", "above_the_lowest_eV": 0.15, "net_spin_μB": 1, "structure": "One Bi lies 1.88 Å beyond the sheet's outer plane of atoms, with 2 Ge at 2.62 and 3.05 Å and 1 Se at 3.20 Å. Of the host's atoms, these have drawn apart: Ge–Se from 2.56 to 3.05 Å."}, {"method": "r²SCAN+rVV10, roughly, in the small cell", "above_the_lowest_eV": 0.17, "net_spin_μB": 3, "structure": "One Bi lies 2.78 Å beyond the sheet's outer plane of atoms, in line with a site of Se on the sheet's far side along the normal, with 1 Ge at 2.93 Å."}], "run_times": ["r²SCAN+rVV10 single point in our DFT code (48 atoms): 20 s on 4 vCPUs (AMD EPYC).", "r²SCAN+rVV10 rough relaxations of the search, up to eight in turn, in our DFT code, 24 runs (49 atoms): 157 to 6,862 s each on 4 vCPUs (AMD EPYC 9755).", "relaxations with a learned potential, and not DFT (49 atoms): 2 s on one shared H100.", "r²SCAN+rVV10 single point in our DFT code, 7 runs (100 to 101 atoms): 39 to 224 s each on 16 vCPUs (AMD EPYC, AMD EPYC 9755).", "r²SCAN+rVV10 relaxation in our DFT code, 14 runs (101 atoms): 194 to 474 s each on 16 vCPUs (AMD EPYC 9755, Intel Xeon 6975P-C, Intel Xeon Platinum 8488C).", "HSE06 single point in our DFT code (100 atoms): 10 s on one H200.", "HSE06 relaxation in our DFT code, 22 runs (101 atoms): 15 to 45 s each on one H100.", "HSE06 search for a lower electronic state in our DFT code, 6 runs (101 atoms): 34 to 49 s each on one H100.", "r²SCAN+rVV10 search for a lower electronic state in our DFT code, 6 runs (101 atoms): 351 to 435 s each on 16 vCPUs (AMD EPYC 9755).", "screened hybrid single point in our DFT code (100 atoms): 30 s on one H200.", "screened hybrid single point with a search for a lower electronic state in our DFT code, 5 runs (101 atoms): 48 to 116 s each on one H100.", "rev-vdW-DF2 single point in our DFT code (100 atoms): 35 s on 16 vCPUs (AMD EPYC).", "rev-vdW-DF2 relaxation with a search for a lower electronic state in our DFT code, 5 runs (101 atoms): 131 to 428 s each on 16 vCPUs (AMD EPYC 9755).", "r²SCAN+rVV10 spin–orbit single point in our DFT code (100 atoms): 13 s on one H200.", "r²SCAN+rVV10 spin–orbit single point with a search for a lower electronic state in our DFT code, 5 runs (101 atoms): 13 to 36 s each on one H100."]}